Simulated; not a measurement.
{"formula": "C14H8Cl2", "space_group": "P-1", "property": "orbital make-up of the electronic states", "method": {"name": "r²SCAN+rVV10, with Löwdin's projections of the states", "program": "our DFT code", "known_error": "In our tests on 61 crystals, our DFT code and VASP agreed within 0.05 eV on a centre and 1 point on a share nine times in ten, but another choice of orbitals often changes a share by 10 to 60% of itself, and typically moves a centre by 0.1 eV, or by 0.3 for an early metal's d and 0.7 for a metal's p."}, "notes": ["Our DFT code projects the states on free atoms' orbitals, made orthogonal by Löwdin's method, and our own script averages over energy, so counts and shares are approximate.", "A shell's centre is the mean energy of the middle 80% of its filled states, over all its element's atoms, and its marks are the means around their 10% and 90% points. Its count includes its share of the bonds, so a formally empty shell has one too.", "Energies are from the valence-band top, and states are counted down to −12 eV, or −17 for C 2p and Cl 3p. A shell may have gaps between its marks, so its centre is a mean and needn't be a level. Weight in a distant band can pull a mark far out, and the centre too.", "The shares of the highest filled and the lowest empty state are means over any states that are degenerate with them. Those within 0.3 eV can differ, since a flatter band nearby can outweigh that state.", "The rest of the states lies in shells that aren't named, such as most elements' outer s, or in no orbital, as between the atoms."], "caution": "The crystal's structure or ground state is in some doubt; see the notes after the results.", "values": {"filled_shells": {"C 2p": {"electrons_per_atom": 3.0, "centre_eV": null, "lower_mark_eV": null, "upper_mark_eV": -1.8}, "H 1s": {"electrons_per_atom": 0.7, "centre_eV": -6.3, "lower_mark_eV": -9.9, "upper_mark_eV": -3.8}, "Cl 3p": {"electrons_per_atom": 5.1, "centre_eV": -4.05, "lower_mark_eV": -7.4, "upper_mark_eV": -2.5}}, "shares_within_0.3_eV_of_the_valence_band_top_percent": {"C 2p": 88, "Cl 3p": 11, "the rest": 1}, "shares_within_0.3_eV_of_the_conduction_band_bottom_percent": {"C 2p": 93, "Cl 3p": 4, "the rest": 3}, "shares_of_the_highest_filled_state_percent": {"C 2p": 87, "Cl 3p": 12, "the rest": 1}, "shares_of_the_lowest_empty_state_percent": {"C 2p": 92, "Cl 3p": 4, "the rest": 3}}, "structure": {"cell": {"a": 3.78, "b": 8.586, "c": 16.255, "alpha": 105.49, "beta": 90.56, "gamma": 100.13}, "sites": [["C", "2i", 0.0341, 0.3473, 0.4473], ["C", "2i", 0.034, 0.7186, 0.0236], ["C", "2i", 0.047, 0.2907, 0.8959], ["C", "2i", 0.0987, 0.8393, 0.1762], ["C", "2i", 0.125, 0.646, 0.4747], ["C", "2i", 0.1609, 0.4875, 0.4201], ["C", "2i", 0.2527, 0.7879, 0.4468], ["C", "2i", 0.2664, 0.8578, 0.0103], ["C", "2i", 0.3225, 0.4806, 0.3411], ["C", "2i", 0.3241, 0.9753, 0.1665], ["C", "2i", 0.3569, 0.872, 0.929], ["C", "2i", 0.4054, 0.7755, 0.3701], ["C", "2i", 0.4155, 0.9904, 0.084], ["C", "2i", 0.4389, 0.6201, 0.3164], ["H", "2i", 0.03, 0.8309, 0.2396], ["H", "2i", 0.0816, 0.3802, 0.0316], ["H", "2i", 0.2276, 0.3977, 0.8876], ["H", "2i", 0.2254, 0.907, 0.4875], ["H", "2i", 0.353, 0.3622, 0.3003], ["H", "2i", 0.4372, 0.0742, 0.2218], ["H", "2i", 0.4401, 0.389, 0.7446], ["H", "2i", 0.5032, 0.8859, 0.3506], ["Cl", "2i", 0.076, 0.1565, 0.3811], ["Cl", "2i", 0.1768, 0.7122, 0.8403]], "relaxed_in": "r²SCAN+rVV10", "starting_structure": "a measured one from the Crystallography Open Database"}, "ground_state": {"method": "r²SCAN+rVV10", "program": "our DFT code", "energy_above_hull_meV_per_atom": 172, "magnetic_order": "none"}, "notes_on_the_results": {"notes": ["Part of C 2p lies far down, among the s bands, which pull its lower mark down to −12.1 eV, and can pull its centre too, which comes out at −5.93 eV, so neither is given as a value.", "The remaining notes are on the crystal's structure and ground state.", "Its volume ends 6% smaller than in the measured structure from which it began. The calculation leaves out thermal and zero-point expansion.", "In our tests on crystals of molecules, so narrow a gap in r²SCAN+rVV10 was typically 25 to 40% narrower than HSE06's, which may itself be too narrow."]}, "run_times": {"this_property": ["Our DFT code, r²SCAN+rVV10 single point with density of states (48 atoms, 63 k-points, 420-point k-mesh for the density of states): 92 s on 16 vCPUs (AMD EPYC)."]}}